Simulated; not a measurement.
{"formula": "Co2Pt3Zn", "space_group": "P4/mmm", "property": "magnetic ground state among collinear orders", "method": {"name": "r²SCAN", "program": "dft", "known_error": "On metals of V to Ni other than oxides and halides in our tests, it told rightly whether a magnet has a net moment or is an antiferromagnet in 82 of 96, made strong magnets' net moments 14% too large on average, and gave moments to 13 of 22 that have no magnetic order. Its competing phases and elements may have used any of our builds. Put on one zero, their energies agreed within 0.13 meV per atom in nine of ten, but about one magnetic run in fifty ended in another state."}, "notes": ["The moments are spins alone, and a site's is that within a sphere whose radius is about 0.4 of its atom's shortest bond.", "A label such as Pt1 counts that element's sites, in the structure's order.", "The values with spin–orbit coupling rest on a further run, with no atom moved and the spins started along c. All the others leave it out.", "Moments that are too large can reverse the polarisation's sign, as they do in iron.", "r²SCAN puts the magnetic metals Cr, Fe and Co too low in energy beside many of their compounds, so one that has been made can seem unstable, most of all where that element is among its competing phases.", "In our tests r²SCAN made most magnetic metals' net moments too large, a few by over half. A weak moment can be several times too large, and even a large one may not be real."], "caution": "Some of these results are doubtful; see the notes after them.", "values": {"magnetic_order": "ferromagnetic", "kind_of_order_is_decided_in_this_method": true, "net_moment_μB_per_formula_unit": 4.96, "magnetisation_T": 0.71, "site_moments_μB": {"Co": 2.23, "Pt1": 0.4, "Pt2": 0.2}, "spin_polarisation_at_fermi_level_percent": -51, "with_spin_orbit": {"sizes_of_spin_moments_μB": {"Co": 2.23, "Pt": {"from": 0.2, "to": 0.41}}, "net_spin_moment_μB_per_formula_unit": 4.99}, "without_it_on_the_same_k_points": {"sizes_of_spin_moments_μB": {"Co": 2.24, "Pt": {"from": 0.2, "to": 0.41}}, "net_spin_moment_μB_per_formula_unit": 5.0}, "list_of_orders": [{"order": "parallel spins", "energy_meV_per_magnetic_atom": 0}, {"order": "spins opposed in none of the Co–Co pairs at 2.73 Å, none at 3.66 Å and all at 7.31 Å", "energy_meV_per_magnetic_atom": 11.3}, {"order": "spins opposed in none of the Co–Co pairs at 2.73 Å, all at 3.66 Å and none at 7.31 Å", "energy_meV_per_magnetic_atom": 13.2}, {"order": "spins opposed in none of the Co–Co pairs at 2.73 Å, all at 3.66 Å and all at 7.31 Å", "energy_meV_per_magnetic_atom": 30}, {"order": "spins opposed in all of the Co–Co pairs at 2.73 Å, all at 3.66 Å and none at 7.31 Å", "energy_meV_per_magnetic_atom": 139}]}, "structure": {"cell": {"a": 2.732, "c": 10.969}, "sites": [["Co", "2g", 0, 0, 0.167], ["Pt", "1c", 0.5, 0.5, 0], ["Pt", "2h", 0.5, 0.5, 0.3312], ["Zn", "1b", 0, 0, 0.5]], "relaxed_in": "r²SCAN", "starting_structure": "a calculated one from the Alexandria database"}, "ground_state": {"method": "r²SCAN", "program": "dft", "energy_above_hull_meV_per_atom": 19}, "notes_on_the_results": {"notes": ["By their coarse meshes of k-points, the list's energies can be several meV off.", "The polarisation is averaged over about 0.1 eV, and is negative since it favours the minority spin.", "This is the lowest state found from 16 collinear starts. The list's distances and energies, per Co, are from rougher runs with fewer k-points, on the structure relaxed from parallel spins. With the two compared states relaxed and with the full k-points, the best other state (spins opposed in none of the pairs at 2.73 Å, all at 3.66 Å and none at 7.31 Å) lies 6.6 meV per Co higher. The list leaves out further states, from +72 up."]}}